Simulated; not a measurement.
{"film": "Rh", "face": "Rh(111)", "precursor": "Rh(acac)(cod)", "co_reactants": ["NH3", "H2"], "abbreviations": {"Hacac": "acetylacetone (enol), C5H8O2", "acac": "acetylacetonate, C5H7O2", "cod": "1,5-cyclooctadiene, C8H12"}, "about": "A calculated cycle of thermal atomic layer deposition (ALD), in growth on one face of the film itself, so it says nothing of nucleation on another material. Its values are calculated, and use a measurement only where they say so. The precursor and the process may never have been tried, and volatility wasn't calculated. * marks an adsorbed species, (g) a gas and (s) a solid. Formulas show which atoms are joined, and no multiple bonds.", "caveat": "In rev-vdW-DF2's tests of this slab with Cl, CO and an adatom, a finer k-mesh than the energies' moved an energy of adsorption by up to 0.01 eV (0.6%), a wider cell (where the site was the same) by 0.04 eV (2.1%), and more held layers by 0.06 eV (3.0%), where the percentages are of those energies' mean size. The clean slab has no moment in rev-vdW-DF2, but r²SCAN+rVV10 has a magnetic state that is 3 meV an atom lower, which isn't used.", "series": ["Thermal ALD on Rh(111) with NH3 and then H2, in which the metal's precursor changes", "Thermal ALD on Rh(111) from Rh(acac)(cod), in which the co-reactant changes", "Thermal ALD from Rh(acac)(cod) and NH3 and then H2, in which the film or its face changes"], "conditions": "Rh(acac)(cod) at 10 Pa for 2 s, then NH3 at 100 Pa for 10 s, then H2 at 100 Pa for 10 s, each followed by 5 s in vacuum.", "method": {"slab": "The slab was cut from the crystal at rev-vdW-DF2's lattice (a = 3.811 Å), and is 6.6 Å thick, with its lowest 50% of atoms held.", "dft": "Plane-wave PAW DFT in our DFT code. Each adsorbed fragment and each step was calculated alone on a slab about 11 to 14 Å wide. Learned potentials proposed poses and paths, and rev-vdW-DF2 gave the structures and the adsorbates' harmonic vibrations. r²SCAN+rVV10, optB88-vdW and RPBE are single points on those. optB88-vdW is close kin to rev-vdW-DF2, so their agreement shows little. RPBE has no dispersion, and can leave a molecule unbound on those structures, which acts as a false barrier to its landing, so its kinetics means little for bulky precursors.", "network": "The steps were listed by rule: the loss of each ligand, the scissions of small fragments, chosen transfers of H and of ligands, and the ways to volatile products. A step outside that list may be faster. A metal complex or silane that any of our cycles doses is taken only in the pose in which it lands, even where a step makes it on the face. Some have a form that is lower by 0.2 to about 2 eV, so such a step can be far too slow. A larger ligand breaks down only by the one or two routes that a rough search with the learned potential PET-MAD found easiest, and takes H in one order. That choice matters: for one Ru precursor, adding other cycles' carbon fragments cut the growth 7 to 600 times, and the precursor's own deposition thousands of times.", "rates": "Harmonic transition-state theory, on the adsorbates' own modes less a saddle's lowest, with those under 50 cm⁻¹ raised to that, and ideal gases with their full entropy. There's no tunnelling, and equivalent paths count once. Diffusion and a molecule's landing in its adsorbed state are assumed to have no barrier. An atom joins or leaves a solid, with no barrier, as a bare adatom. On a flat face a lone one usually lies well above the solid, so the last ligand may leave more easily at a real step or island. A metal atom can also do so with one of the face's O, as at a kink, and in a further run with one halogen. Either can give etching, which may or may not be real. Where DFT's layers of a compound film's own elements, or of Al or Zn, gather into islands, atoms also pass straight between those and the solids, which can speed etching as well as growth, though a step's values are a lone adatom's. Other atoms first have to leave theirs.", "simulation": "Our own mean-field rate equations, with 15 sites a nm² and nothing fitted to measurements, ran from the clean face for up to 100 cycles. Residues can go on building up for thousands, so even a growth that isn't marked as still changing may later fall, or stop. By-products never return, one with a metal, Si or B but no C or H leaves no faster than its vapour pressure in that functional allows (where it isn't also a reactant, and the calculated solids and 100 Pa of O2 can make it up; RPBE's is often many powers of ten above the others', and can give false etching), and the face keeps its structure. In a cycle, residues stay on top and block the face, and a solid that their chemical potentials favour is only noted. The precursor was also run by itself, on the steps that all its cycles on this face share, and once more with its metal's carbides, nitrides, oxides and phosphides free to grow and one atomic layer of the film within reach. Any carbon of its own can also become graphite, with no barrier, in a third such run, and in no other. In those three its own O, and its N except on a nitride, are crowded as its other fragments are. No other solid has a surface of its own, so the model can miss the growth of an oxide that ends a real window. The cycles ended sooner only where they repeated exactly, or were very slow to integrate. Any others are marked as still changing if their deposit varied by over 5% plus 0.005 atoms a nm² in the last 30, unless they swing. A swing's mean can depend on the time steps. Bare foreign adatoms that are under 1e-20 a site name no solid, unless the face also holds islands of them, or bare carbon chains.", "crowding": "A fragment's binding weakens as in DFT's layers of it, or of one with the same two or more atoms other than H, and steeply beyond the densest, which a small cell can make too sharp for a large ligand. Any other, and NH3, is raised by the layer's spreading pressure times its van der Waals footprint, and if it's volatile by at most its binding. Any attraction in DFT's layers is left out, unless single atoms gather into islands. A gas with a calculated vapour pressure counts as volatile above 1e-4 Pa, a sharp switch that can itself start or stop the growth. Only this cycle's own layers lend their curves, so another cycle on this face may crowd the same fragment differently. A molecule that may lie on top of the layer takes almost no room, so one that evaporates slowly can pile up past a layer. A metal complex's saddle is raised as its reactants are, and any other by the mean of its two sides. There are no hydrogen bonds between unlike species, so NH3 and H2O are hindered too much. In 5678 of our rev-vdW-DF2 calculations of a fragment or a saddle in a layer of another, made after this rule was chosen, the mean rise was 0.52 eV, and 0.80 eV by this rule, whose mean error was 0.50 eV (77% of the rises' mean size). 40% of those layers were of O, CO, Cl or F, and 75% on pure metals. A full layer can jam, since a step's products need their whole size in it, which can give a false lack of growth. Growth can be very sensitive to those sizes: making one residue 7% smaller cut one cycle's a hundredfold, and giving fragments that differ only in H their own sizes, in place of one, moved some onsets by over 200 K, in several functionals alike. The model also assumes that H crowds only H, that bare metal atoms crowd only each other, that a co-reactant's own O, N, halogen, Si, B, Al or Zn species crowd only each other (but for O beside a halide or oxide precursor), and that all the rest crowd each other. In DFT's layers those groups do crowd each other. The assumption stands in for a real layer's defects and for reactions on top of it, so the groups' amounts can add up to more than a real face holds. One further run has a single group. Where a layer was calculated in two cells, and its lone fragment binds more strongly in the wider one than in the narrower, that gain counts as part of the crowding here, also for the fragments that take its curve, and so isn't in the printed steps."}, "checks_against_measurements": ["This model missed our pass mark against published processes (70% of each outcome right, and temperatures within 50 K, better than guessing their median and 75% in order). So did an earlier version, whose cases guided its changes. It ran at its own doses, on flat faces, and is fitted to no case, but wasn't built blind to any. Growth counted, self-limited or not, at any temperature that the paper tried, unless one foreign solid stayed favoured. The figures are rev-vdW-DF2's. Its new cases are too few for a pass. Of 6 processes that grew the metal, it grew it in 3, but all of those are just old cases with one more dose. In 6 that grew an oxide or a nitride, it grew no metal, but nothing else either. For 7 precursors, its temperatures of decomposition were a mean 219 K from the published ones (42% of the absolute temperature; +162 K with its sign), or 120 K (23%; +40 K) if their carbon can become graphite, against 85 K for guessing their median. Many of the published ones are only upper bounds, and one is disputed. On the old cases, which are no test of the changes, it grew the metal in 19 of the 24 that did (RPBE in 4, and rev-vdW-DF2 in 2 if every adsorbate crowds every other), and wrongly in 3 of the 11 that didn't. It was off by 78 K (16%; +58 K) in 18 lowest reported temperatures of growth, against 47 K for guessing, and by 267 K (50%; +255 K) in 8 of decomposition, or 126 K (24%; +37 K) with graphite, against 86 K. Temperatures outside 50 to 650 °C count as those ends, and without graphite 9 of the 15 precursors didn't decompose below 650 °C. Most of the processes that grew the metal burn the ligands of Ru, Rh or Ir, and none confirms the model's growth from a chloride, or of a silicide or an aluminide.", "Against the tabulated enthalpies of 26 whole reactions of 12 precursors (halides, carbonyls and RuO₄), for each molecule of precursor, the mean absolute error was 1.57 eV (47% of the mean size) in rev-vdW-DF2, 1.59 (47%) in r²SCAN+rVV10, 1.94 (57%) in optB88-vdW and 1.76 (52%) in RPBE. Every one was too far uphill in every method, so the methods' spread doesn't show this error. VASP repeated three of them in all but RPBE, and was a further 0.05 to 0.36 eV uphill (2% to 13% of the error). In rev-vdW-DF2, 93 differences between them of over 0.3 eV (5.1 on average) were 15% off, and 95% had the right sign. So rev-vdW-DF2 missed our pass mark (0.5 eV and 15%). For 3 that burn two precursors' ligands, the mean absolute error was 5.53 eV (8.9% of the mean size) in rev-vdW-DF2, 4.46 (7.1%) in r²SCAN+rVV10, 5.67 (9.1%) in optB88-vdW and 4.88 (7.8%) in RPBE. So rev-vdW-DF2 missed our pass mark (the same).", "Against 15 barriers of small molecules on Ru, Rh, Ir and NiAl, derived from measurements (three are those of functionals that match molecular beams, one of them RPBE), the mean absolute error was 0.41 eV (46% of the mean size) in rev-vdW-DF2, 0.50 (55%) in r²SCAN+rVV10, 0.35 (39%) in optB88-vdW and 0.16 (18%) in RPBE. On average rev-vdW-DF2 put the 7 from the gas 0.56 eV (77%) too low, the 5 splittings on the surface 0.29 eV (31%) too low and the 3 recombinations 0.28 eV (22%) too high. In rev-vdW-DF2, 29 differences between them of over 0.2 eV (0.87 on average) were 58% off, and 86% had the right sign. So rev-vdW-DF2 missed our pass mark (0.2 eV and 25%, with differences under 50% off and 85% right in sign). RPBE met it. Trends between faces are barely tested. No measured case had a halogen, a precursor or a large ligand, or was on Mo or a silicide.", "Against 9 binding energies of H, O and small molecules on Ru, Rh and Ir, derived from measurements, the mean absolute error was 0.33 eV (29% of the mean size) in rev-vdW-DF2, 0.49 (43%) in r²SCAN+rVV10, 0.33 (29%) in optB88-vdW and 0.29 (25%) in RPBE. In rev-vdW-DF2, all of them were too strong. RPBE's error is mostly that of NH₃ and two alkanes, which it binds too weakly or not at all. In rev-vdW-DF2, 7 differences between them of over 0.2 eV (0.61 on average) were 25% off, and 100% had the right sign. So rev-vdW-DF2 missed our pass mark (0.2 eV and 25%, with differences under 50% off and 85% right in sign). Trends between faces are barely tested. No measured case had a halogen, a precursor or a large ligand, or was on Mo or a compound."], "this_network": {"fragments": 96, "steps": {"with a saddle": 134, "with an estimated top": 3}, "layers": 18}, "how_steps_are_given": "Each functional's list is the reaction energy and the barrier (electronic, in eV), and log10 of the rate constant per second at 200, 300 and 400 °C. All are for the bare face, and count from reactants that lie apart, so crowding changes them. A rate is the constant times each reactant's coverage, and a landing's is for one site at its dose's pressure. The bonds and the prefactor are rev-vdW-DF2's, and the prefactor goes with the electronic barrier at 300 °C. The lists of fastest steps rank only scissions, chosen transfers and desorption, and not additions or most other reverse steps, which may be faster.", "cycle": {"simulation": "rev-vdW-DF2's at 375 °C", "outcome": "self-limited growth", "its last cycle's balance for each Rh atom, to two figures, without traces but with side reactions, which an endless supply of gas can make huge": "Rh(acac)(cod)(g) + 12 NH3(g) → Rh(s) + 11 HCN(g) + 2 CO(g) + 21 H2(g) + 0.25 N2(g)", "route": "One closed route along that cycle's net flows, for one unit of Rh. Others run beside it, so its net reaction needn't be the balance. On balance this route takes up no H2.", "net": {"reaction": "Rh(acac)(cod)(g) + 11 NH3(g) → Rh(s) + 11 HCN(g) + 2 CO(g) + 41/2 H2(g)", "electronic energy, and free energy at 200, 300 and 400 °C with each gas at 1 bar, in eV": {"rev-vdW-DF2": [27.28, 8.31, 5.37, 2.38], "r²SCAN+rVV10": [30.43, 11.46, 8.52, 5.53], "optB88-vdW": [26.0, 7.03, 4.09, 1.1], "RPBE": [24.98, 6.01, 3.07, 0.09]}, "agreement": "The functionals agree on the sign at 300 °C, where they differ by up to 5.45 eV, or 104% of its mean size.", "by_other_methods": {"about": "Enthalpy at 298 K, partly from measurement. The gases and the solid's free atoms are in each method, in Gaussians, with rev-vdW-DF2's vibrations. The atoms condense by their elements' measured enthalpies of sublimation (CRC Handbook, 2000), and a compound forms from its elements in rev-vdW-DF2. It has no spin–orbit coupling, whose lowering of a heavy atom would put deposition further downhill. No rate or simulation uses it. Against the tabulated enthalpies of 12 reductions of gaseous halides and oxides by H₂, the mean absolute error was 0.46 eV (20% of the mean size) in ωB97M-V, 0.55 (23%) in ωB97M(2) and 0.35 (15%) in CCSD(T). So ωB97M-V missed our pass mark (0.5 eV and 15%). On the 26 reactions by which the slabs' methods were checked, the mean absolute error was 0.72 eV (21% of the mean size) in ωB97M-V, 0.85 (25%) in ωB97M(2) and 0.32 (9.4%) in CCSD(T). On the 3 that burn ligands, the mean absolute error was 1.68 eV (2.7% of the mean size) in ωB97M-V, 1.68 (2.7%) in ωB97M(2) and 0.32 (2.1%) in CCSD(T) (on the 1 that gave a value). No scored case had Rh or Ir.", "enthalpy_at_25_°C_eV": {"CCSD(T)": 20.74, "ωB97M-V": 22.14, "ωB97M(2)": 21.62}}}, "doses": [{"dose": "Rh(acac)(cod)", "sum": "Rh(acac)(cod)(g) → Rh(s) + CCHCHCHC* + 3/2 CCHCHC* + 2 CO(g) + 13/2 H2(g)", "steps": [{"step": "Rh(acac)(cod)(g) → Rh(acac)(cod)*", "rev-vdW-DF2": [-2.69, 0.0, 3.7, 3.6, 3.6], "r²SCAN+rVV10": [-3.38, 0.0, 3.7, 3.6, 3.6], "optB88-vdW": [-2.74, 0.0, 3.7, 3.6, 3.6], "RPBE": [0.5, 0.5, -8.7, -7.8, -7.1]}, {"step": "Rh(acac)(cod)* → Rh(cod)* + acac*", "rev-vdW-DF2": [0.01, 0.35, 10.0, 10.7, 11.2], "r²SCAN+rVV10": [0.12, 0.48, 8.7, 9.6, 10.3], "optB88-vdW": [0.04, 0.36, 9.9, 10.6, 11.1], "RPBE": [-0.37, 0.08, 12.9, 13.1, 13.1], "bonds_at_the_saddle": "Rh–O 3.06 Å", "log10_prefactor": 13.8}, {"step": "Rh(cod)* → Rh(cyclo[CH2CH2CHCHCH2CHCHCH])* + H*", "rev-vdW-DF2": [0.12, 0.98, 3.3, 4.9, 6.0], "r²SCAN+rVV10": [0.09, 0.9, 4.1, 5.5, 6.6], "optB88-vdW": [0.18, 1.06, 2.4, 4.2, 5.4], "RPBE": [0.2, 1.36, -0.8, 1.5, 3.2], "bonds_at_the_saddle": "C–H 1.18 Å", "log10_prefactor": 13.5}, {"step": "Rh(cyclo[CH2CH2CHCHCH2CHCHCH])* → Rh* + cyclo[CH2CH2CHCHCH2CHCHCH]*", "note": "Its top is the highest of several saddles.", "rev-vdW-DF2": [0.19, 1.14, 1.4, 3.3, 4.5], "r²SCAN+rVV10": [-0.02, 1.01, 2.8, 4.4, 5.5], "optB88-vdW": [0.3, 1.21, 0.6, 2.6, 4.0], "RPBE": [1.02, 1.96, -7.3, -4.0, -1.6], "bonds_at_the_saddle": "Rh–C 2.02 Å", "log10_prefactor": 13.3}, {"step": "cyclo[CH2CH2CHCHCH2CHCHCH]* → cyclo[CH2CHCHCHCH2CHCHCH]* + H*", "rev-vdW-DF2": [-0.43, 0.4, 9.9, 10.5, 10.9], "r²SCAN+rVV10": [-0.5, 0.38, 10.1, 10.6, 11.0], "optB88-vdW": [-0.34, 0.5, 8.9, 9.6, 10.2], "RPBE": [-0.25, 0.55, 8.4, 9.2, 9.8], "bonds_at_the_saddle": "C–H 1.48 Å", "log10_prefactor": 14.0}, {"step": "cyclo[CH2CHCHCHCH2CHCHCH]* → cyclo[CCHCH2CHCHCHCH2CH]* + H*", "rev-vdW-DF2": [0.06, 0.55, 8.6, 9.4, 10.0], "r²SCAN+rVV10": [0.03, 0.55, 8.5, 9.3, 9.9], "optB88-vdW": [0.13, 0.62, 7.8, 8.7, 9.4], "RPBE": [0.11, 0.61, 7.9, 8.8, 9.5], "bonds_at_the_saddle": "C–H 1.62 Å", "log10_prefactor": 14.2}, {"step": "cyclo[CCHCH2CHCHCHCH2CH]* → cyclo[CCCH2CHCHCHCH2CH]* + H*", "rev-vdW-DF2": [-0.12, 0.45, 9.4, 10.1, 10.5], "r²SCAN+rVV10": [-0.14, 0.46, 9.3, 10.0, 10.4], "optB88-vdW": [-0.06, 0.51, 8.8, 9.5, 10.1], "RPBE": [-0.08, 0.5, 8.9, 9.6, 10.1], "bonds_at_the_saddle": "C–H 1.57 Å", "log10_prefactor": 14.0}, {"step": "cyclo[CCCH2CHCHCHCH2CH]* → cyclo[CCCH2CHCHCCH2CH]* + H*", "rev-vdW-DF2": [-0.08, 0.58, 8.2, 9.0, 9.6], "r²SCAN+rVV10": [-0.11, 0.59, 8.0, 8.9, 9.5], "optB88-vdW": [0.08, 0.73, 6.6, 7.7, 8.5], "RPBE": [0.13, 0.79, 6.0, 7.2, 8.1], "bonds_at_the_saddle": "C–H 1.52 Å", "log10_prefactor": 14.1}, {"step": "cyclo[CCCH2CHCHCCH2CH]* → cyclo[CCCH2CHCHCCHCH]* + H*", "rev-vdW-DF2": [-0.29, 0.53, 9.0, 9.7, 10.3], "r²SCAN+rVV10": [-0.36, 0.49, 9.4, 10.1, 10.6], "optB88-vdW": [-0.18, 0.66, 7.6, 8.6, 9.3], "RPBE": [-0.19, 0.64, 7.9, 8.8, 9.5], "bonds_at_the_saddle": "C–H 1.49 Å", "log10_prefactor": 14.4}, {"step": "cyclo[CCCH2CHCHCCHCH]* → cyclo[CCCHCHCCHCHCH]* + H*", "rev-vdW-DF2": [-0.32, 0.69, 7.0, 8.1, 8.8], "r²SCAN+rVV10": [-0.42, 0.64, 7.4, 8.4, 9.2], "optB88-vdW": [-0.28, 0.76, 6.1, 7.4, 8.3], "RPBE": [-0.28, 0.75, 6.2, 7.5, 8.3], "bonds_at_the_saddle": "C–H 1.48 Å", "log10_prefactor": 14.1}, {"step": "cyclo[CCCHCHCCHCHCH]* → CCHCHCHCCHCHC*", "rev-vdW-DF2": [-0.56, 0.98, 3.1, 4.8, 6.1], "r²SCAN+rVV10": [-0.74, 0.96, 3.2, 4.9, 6.2], "optB88-vdW": [-0.52, 1.02, 2.5, 4.4, 5.7], "RPBE": [-0.53, 1.0, 2.8, 4.6, 5.9], "bonds_at_the_saddle": "C–C 1.95 Å", "log10_prefactor": 13.4}, {"step": "acac* → CH3C(O)CHC(CH2)O* + H*", "rev-vdW-DF2": [-0.29, 0.39, 10.5, 11.1, 11.4], "r²SCAN+rVV10": [-0.41, 0.32, 11.2, 11.6, 11.9], "optB88-vdW": [-0.25, 0.46, 9.8, 10.4, 10.9], "RPBE": [-0.26, 0.43, 10.1, 10.7, 11.2], "bonds_at_the_saddle": "C–H 1.42 Å", "log10_prefactor": 14.5}, {"step": "CH3C(O)CHC(CH2)O* → CH2C(O)CHC(CH2)O* + H*", "rev-vdW-DF2": [-0.4, 0.26, 10.7, 10.9, 11.1], "r²SCAN+rVV10": [-0.52, 0.2, 11.3, 11.4, 11.6], "optB88-vdW": [-0.29, 0.39, 9.3, 9.8, 10.2], "RPBE": [-0.12, 0.52, 7.9, 8.7, 9.2], "bonds_at_the_saddle": "C–H 1.44 Å", "log10_prefactor": 13.2}, {"step": "CH2C(O)CHC(CH2)O* → CH2C(O)CHC(CH)O* + H*", "rev-vdW-DF2": [0.54, 1.13, 3.2, 5.1, 6.4], "r²SCAN+rVV10": [0.63, 1.24, 2.0, 4.1, 5.5], "optB88-vdW": [0.62, 1.2, 2.4, 4.4, 5.8], "RPBE": [0.38, 0.99, 4.7, 6.3, 7.4], "bonds_at_the_saddle": "C–H 1.58 Å", "log10_prefactor": 15.0}, {"step": "CH2C(O)CHC(CH)O* → CH2C(O)CHCO* + CH*", "rev-vdW-DF2": [-0.68, 0.52, 7.8, 8.7, 9.4], "r²SCAN+rVV10": [-0.86, 0.52, 7.8, 8.7, 9.4], "optB88-vdW": [-0.59, 0.6, 7.0, 8.1, 8.8], "RPBE": [-0.45, 0.65, 6.4, 7.6, 8.4], "bonds_at_the_saddle": "C–C 1.82 Å", "log10_prefactor": 13.3}, {"step": "CCHCHCHCCHCHC* → CCHCHCHC* + CHCHC*", "rev-vdW-DF2": [0.22, 1.32, 0.3, 2.7, 4.4], "r²SCAN+rVV10": [0.16, 1.37, -0.3, 2.2, 4.0], "optB88-vdW": [0.2, 1.28, 0.7, 3.0, 4.7], "RPBE": [0.06, 1.23, 1.3, 3.5, 5.1], "bonds_at_the_saddle": "C–C 2.01 Å", "log10_prefactor": 14.3}, {"step": "CH2C(O)CHCO* → CH2C(CH)O* + CO*", "rev-vdW-DF2": [-0.26, 0.82, 5.4, 6.9, 7.9], "r²SCAN+rVV10": [-0.28, 0.91, 4.4, 6.1, 7.3], "optB88-vdW": [-0.23, 0.81, 5.5, 7.0, 8.0], "RPBE": [-0.44, 0.6, 7.7, 8.8, 9.6], "bonds_at_the_saddle": "C–C 1.83 Å", "log10_prefactor": 14.1}, {"step": "CH2C(CH)O* → CH2C(C)O* + H*", "rev-vdW-DF2": [-0.1, 0.45, 10.3, 10.9, 11.4], "r²SCAN+rVV10": [-0.17, 0.56, 9.1, 10.0, 10.6], "optB88-vdW": [-0.02, 0.47, 10.1, 10.8, 11.3], "RPBE": [-0.04, 0.23, 12.6, 12.9, 13.1], "bonds_at_the_saddle": "C–H 1.55 Å", "log10_prefactor": 14.9}, {"step": "CH2C(C)O* → CH2CO* + C*", "rev-vdW-DF2": [-0.29, 0.55, 8.4, 9.3, 10.0], "r²SCAN+rVV10": [-0.39, 0.65, 7.3, 8.5, 9.3], "optB88-vdW": [-0.27, 0.54, 8.5, 9.4, 10.1], "RPBE": [-0.27, 0.39, 10.1, 10.8, 11.2], "bonds_at_the_saddle": "C–C 1.99 Å", "log10_prefactor": 14.2}, {"step": "CH2CO* → CHCO* + H*", "rev-vdW-DF2": [-0.17, 0.5, 9.6, 10.3, 10.8], "r²SCAN+rVV10": [-0.14, 0.56, 8.9, 9.7, 10.3], "optB88-vdW": [-0.12, 0.55, 9.0, 9.8, 10.4], "RPBE": [-0.26, 0.4, 10.6, 11.2, 11.6], "bonds_at_the_saddle": "C–H 1.54 Å", "log10_prefactor": 14.7}, {"step": "CHCO* → CO* + CH*", "rev-vdW-DF2": [-1.19, 0.24, 11.0, 11.4, 11.7], "r²SCAN+rVV10": [-1.33, 0.2, 11.4, 11.8, 12.0], "optB88-vdW": [-1.13, 0.32, 10.1, 10.7, 11.0], "RPBE": [-1.11, 0.31, 10.2, 10.8, 11.1], "bonds_at_the_saddle": "C–C 1.59 Å", "log10_prefactor": 13.5}, {"step": "CO* → CO(g)", "times": "2", "rev-vdW-DF2": [2.1, 2.1, -5.7, -1.9, 0.7], "r²SCAN+rVV10": [2.3, 2.3, -7.8, -3.7, -0.8], "optB88-vdW": [2.0, 2.0, -4.6, -1.0, 1.5], "RPBE": [1.58, 1.58, -0.2, 2.7, 4.6], "log10_prefactor": 16.6}, {"step": "2 CH* → C2H2*", "times": "1/2", "rev-vdW-DF2": [0.46, 1.14, 0.6, 2.8, 4.3], "r²SCAN+rVV10": [0.57, 1.21, -0.1, 2.1, 3.7], "optB88-vdW": [0.4, 1.13, 0.7, 2.9, 4.4], "RPBE": [0.4, 1.13, 0.8, 2.9, 4.4], "bonds_at_the_saddle": "C–C 2.31 Å", "log10_prefactor": 12.8}, {"step": "C2H2* → CHC* + H*", "times": "1/2", "rev-vdW-DF2": [0.27, 0.97, 4.6, 6.2, 7.3], "r²SCAN+rVV10": [0.17, 0.93, 5.1, 6.6, 7.7], "optB88-vdW": [0.4, 1.09, 3.3, 5.1, 6.4], "RPBE": [0.39, 1.09, 3.3, 5.1, 6.4], "bonds_at_the_saddle": "C–H 1.61 Å", "log10_prefactor": 14.7}, {"step": "CHC* + CH* → CHCHC*", "times": "1/2", "rev-vdW-DF2": [0.07, 1.21, 0.1, 2.3, 3.9], "r²SCAN+rVV10": [0.16, 1.35, -1.4, 1.2, 2.9], "optB88-vdW": [0.0, 1.17, 0.5, 2.7, 4.2], "RPBE": [0.01, 1.19, 0.3, 2.5, 4.1], "bonds_at_the_saddle": "C–C 2.00 Å", "log10_prefactor": 13.0}, {"step": "CHCHC* + CH* → CHCHCHC*", "times": "1/2", "rev-vdW-DF2": [0.0, 0.92, 3.0, 4.7, 5.9], "r²SCAN+rVV10": [0.09, 1.05, 1.6, 3.6, 5.0], "optB88-vdW": [0.0, 0.94, 2.7, 4.5, 5.7], "RPBE": [0.01, 0.95, 2.7, 4.5, 5.7], "bonds_at_the_saddle": "C–C 1.94 Å", "log10_prefactor": 12.8}, {"step": "CHCHCHC* → CCHCHC* + H*", "times": "1/2", "rev-vdW-DF2": [-0.25, 0.33, 10.8, 11.2, 11.5], "r²SCAN+rVV10": [-0.31, 0.3, 11.0, 11.4, 11.7], "optB88-vdW": [-0.21, 0.38, 10.2, 10.7, 11.1], "RPBE": [-0.23, 0.36, 10.4, 10.9, 11.3], "bonds_at_the_saddle": "C–H 1.57 Å", "log10_prefactor": 14.1}, {"step": "CHCHC* + C* → CCHCHC*", "rev-vdW-DF2": [-0.54, 0.99, 2.3, 4.2, 5.5], "r²SCAN+rVV10": [-0.39, 1.15, 0.7, 2.8, 4.3], "optB88-vdW": [-0.56, 1.0, 2.2, 4.1, 5.4], "RPBE": [-0.59, 0.99, 2.4, 4.2, 5.5], "bonds_at_the_saddle": "C–C 2.08 Å", "log10_prefactor": 12.9}, {"step": "2 H* → H2*, with no saddle by assumption", "times": "13/2", "note": "Many starts of H2* fell apart as they relaxed on the learned potential PET-MAD, so the simulation lets it split and rejoin with no saddle, beside any path that has one. DFT didn't test that.", "reaction_energy_eV": {"rev-vdW-DF2": 0.57, "r²SCAN+rVV10": 0.62, "optB88-vdW": 0.53, "RPBE": 0.53}}, {"step": "H2* → H2(g)", "times": "13/2", "rev-vdW-DF2": [0.47, 0.47, 9.4, 10.2, 10.7], "r²SCAN+rVV10": [0.65, 0.65, 7.4, 8.6, 9.3], "optB88-vdW": [0.39, 0.39, 10.3, 10.9, 11.3], "RPBE": [0.22, 0.22, 12.0, 12.3, 12.6], "log10_prefactor": 14.3}, {"step": "Rh* → Rh(s)", "reaction_energy_eV": {"rev-vdW-DF2": -1.55, "r²SCAN+rVV10": -1.62, "optB88-vdW": -1.47, "RPBE": -1.36}}]}, {"dose": "NH3", "sum": "CCHCHCHC* + 3/2 CCHCHC* + 11 NH3(g) → 11 HCN(g) + 14 H2(g)", "steps": [{"step": "CCHCHCHC* → CHCHCHC* + C*", "rev-vdW-DF2": [0.58, 1.68, -4.7, -1.6, 0.5], "r²SCAN+rVV10": [0.44, 1.68, -4.7, -1.7, 0.5], "optB88-vdW": [0.71, 1.69, -4.8, -1.8, 0.4], "RPBE": [0.76, 1.72, -5.2, -2.0, 0.2], "bonds_at_the_saddle": "C–C 2.31 Å", "log10_prefactor": 13.1}, {"step": "CHCHCHC* → CCHCHC* + H*", "values": "as above"}, {"step": "CCHCHC* → CHCHC* + C*", "times": "5/2", "rev-vdW-DF2": [0.54, 1.53, -2.7, 0.0, 2.0], "r²SCAN+rVV10": [0.39, 1.54, -2.8, 0.0, 1.9], "optB88-vdW": [0.56, 1.56, -3.1, -0.3, 1.7], "RPBE": [0.59, 1.58, -3.3, -0.4, 1.6], "bonds_at_the_saddle": "C–C 2.08 Å", "log10_prefactor": 13.5}, {"step": "CHCHC* → CHC* + CH*", "times": "5/2", "rev-vdW-DF2": [-0.07, 1.14, 2.0, 4.1, 5.5], "r²SCAN+rVV10": [-0.16, 1.19, 1.5, 3.6, 5.1], "optB88-vdW": [0.0, 1.17, 1.7, 3.8, 5.2], "RPBE": [-0.01, 1.18, 1.6, 3.7, 5.2], "bonds_at_the_saddle": "C–C 2.00 Å", "log10_prefactor": 14.1}, {"step": "NH3(g) → NH3*", "times": "11", "rev-vdW-DF2": [-1.14, 0.0, 5.3, 5.2, 5.2], "r²SCAN+rVV10": [-1.26, 0.0, 5.3, 5.2, 5.2], "optB88-vdW": [-1.13, 0.0, 5.3, 5.2, 5.2], "RPBE": [-0.59, 0.0, 5.3, 5.2, 5.2]}, {"step": "CHC* → CH* + C*", "times": "5/2", "rev-vdW-DF2": [-0.45, 0.87, 3.6, 5.2, 6.3], "r²SCAN+rVV10": [-0.57, 0.85, 3.9, 5.4, 6.5], "optB88-vdW": [-0.45, 0.86, 3.7, 5.2, 6.3], "RPBE": [-0.42, 0.87, 3.6, 5.1, 6.3], "bonds_at_the_saddle": "C–C 2.29 Å", "log10_prefactor": 12.8}, {"step": "CH* → C* + H*", "times": "5", "rev-vdW-DF2": [0.28, 1.03, 3.5, 5.2, 6.4], "r²SCAN+rVV10": [0.17, 0.98, 3.9, 5.6, 6.8], "optB88-vdW": [0.35, 1.09, 2.8, 4.6, 5.9], "RPBE": [0.37, 1.1, 2.7, 4.5, 5.9], "bonds_at_the_saddle": "C–H 1.61 Å", "log10_prefactor": 14.2}, {"step": "NH3* + N* → NH2* + NH*", "times": "11", "rev-vdW-DF2": [0.05, 1.18, 1.1, 3.0, 4.3], "r²SCAN+rVV10": [0.06, 1.26, 0.1, 2.2, 3.7], "optB88-vdW": [0.04, 1.16, 1.2, 3.1, 4.4], "RPBE": [0.16, 1.21, 0.7, 2.6, 4.0], "bonds_at_the_saddle": "N–H 1.15 Å, N–H 1.61 Å", "log10_prefactor": 13.3}, {"step": "NH2* → NH* + H*", "times": "11", "rev-vdW-DF2": [-0.28, 0.91, 5.2, 6.6, 7.6], "r²SCAN+rVV10": [-0.34, 0.91, 5.1, 6.5, 7.6], "optB88-vdW": [-0.22, 0.98, 4.4, 6.0, 7.1], "RPBE": [-0.19, 1.01, 4.0, 5.7, 6.8], "bonds_at_the_saddle": "N–H 1.41 Å", "log10_prefactor": 14.6}, {"step": "NH* → H* + N*", "times": "22", "rev-vdW-DF2": [0.08, 1.17, 2.4, 4.3, 5.7], "r²SCAN+rVV10": [-0.01, 1.18, 2.2, 4.2, 5.6], "optB88-vdW": [0.15, 1.23, 1.8, 3.8, 5.3], "RPBE": [0.13, 1.2, 2.0, 4.0, 5.4], "bonds_at_the_saddle": "N–H 1.46 Å", "log10_prefactor": 14.6}, {"step": "C* + N* → CN*", "times": "11", "rev-vdW-DF2": [0.47, 1.88, -6.2, -2.8, -0.4], "r²SCAN+rVV10": [0.58, 2.05, -8.1, -4.3, -1.6], "optB88-vdW": [0.36, 1.87, -6.2, -2.8, -0.3], "RPBE": [0.3, 1.81, -5.5, -2.2, 0.2], "bonds_at_the_saddle": "C–N 1.84 Å", "log10_prefactor": 13.7}, {"step": "CN* + H* → HCN*", "times": "11", "rev-vdW-DF2": [-0.02, 0.82, 4.6, 6.1, 7.2], "r²SCAN+rVV10": [0.11, 0.87, 4.0, 5.6, 6.8], "optB88-vdW": [-0.05, 0.84, 4.4, 5.9, 7.0], "RPBE": [-0.04, 0.81, 4.6, 6.1, 7.2], "bonds_at_the_saddle": "C–H 1.44 Å", "log10_prefactor": 13.3}, {"step": "HCN* → HCN(g)", "times": "11", "rev-vdW-DF2": [1.53, 1.53, 0.9, 3.6, 5.5], "r²SCAN+rVV10": [1.79, 1.79, -1.9, 1.4, 3.6], "optB88-vdW": [1.42, 1.42, 2.1, 4.7, 6.4], "RPBE": [0.79, 0.79, 8.8, 10.2, 11.1], "log10_prefactor": 17.1}, {"step": "2 H* → H2*, with no saddle by assumption", "times": "14", "values": "as above"}, {"step": "H2* → H2(g)", "times": "14", "values": "as above"}]}]}, "competing_reactions": {"fastest_steps_of_each_reactant_and_ligand": {"Rh(acac)(cod)*": [{"step": "Rh(acac)(cod)* → Rh(cod)* + acac*", "values": "as above"}, {"step": "Rh(acac)(cod)* → Rh(CH3C(O)CHC(CH2)O)(cod)* + H*", "rev-vdW-DF2": [-0.3, 0.44, 9.5, 10.1, 10.5], "r²SCAN+rVV10": [-0.43, 0.38, 10.1, 10.6, 11.0], "optB88-vdW": [-0.22, 0.55, 8.4, 9.2, 9.8], "RPBE": [-0.17, 0.55, 8.3, 9.1, 9.7], "bonds_at_the_saddle": "C–H 1.40 Å", "log10_prefactor": 14.0}, {"step": "Rh(acac)(cod)* → Rh(cyclo[CH2CH2CHCHCH2CHCHCH])(acac)* + H*", "rev-vdW-DF2": [-0.28, 0.74, 6.5, 7.6, 8.4], "r²SCAN+rVV10": [-0.43, 0.71, 6.8, 7.8, 8.6], "optB88-vdW": [-0.13, 0.89, 4.9, 6.2, 7.2], "RPBE": [0.23, 1.06, 3.1, 4.8, 6.0], "bonds_at_the_saddle": "C–H 1.54 Å", "log10_prefactor": 14.1}, {"step": "Rh(acac)(cod)* → Rh(acac)(cod)(g)", "rev-vdW-DF2": [2.69, 2.69, -8.6, -3.6, -0.1], "r²SCAN+rVV10": [3.38, 3.38, -16.0, -9.6, -5.2], "optB88-vdW": [2.74, 2.74, -9.2, -4.1, -0.5], "RPBE": [-0.5, 0.0, 13.0, 13.1, 13.1], "log10_prefactor": 20.0}], "NH3*": [{"step": "NH3* → NH3(g)", "rev-vdW-DF2": [1.14, 1.14, 4.3, 6.2, 7.5], "r²SCAN+rVV10": [1.26, 1.26, 3.0, 5.1, 6.5], "optB88-vdW": [1.13, 1.13, 4.4, 6.2, 7.5], "RPBE": [0.59, 0.59, 10.1, 11.0, 11.6], "log10_prefactor": 16.2}, {"step": "acac* + NH3* → Hacac* + NH2*", "rev-vdW-DF2": [0.24, 0.91, 2.9, 4.5, 5.6], "r²SCAN+rVV10": [0.23, 0.92, 2.8, 4.3, 5.5], "optB88-vdW": [0.29, 0.9, 3.0, 4.6, 5.7], "RPBE": [0.36, 0.97, 2.2, 3.9, 5.1], "bonds_at_the_saddle": "N–H 1.76 Å, O–H 1.02 Å", "log10_prefactor": 12.5}, {"step": "NH3* + O* → NH2* + OH*", "rev-vdW-DF2": [0.42, 1.04, 2.2, 4.0, 5.2], "r²SCAN+rVV10": [0.34, 1.04, 2.1, 3.9, 5.2], "optB88-vdW": [0.44, 1.03, 2.2, 4.0, 5.3], "RPBE": [0.59, 1.06, 1.9, 3.7, 5.0], "bonds_at_the_saddle": "N–H 2.11 Å, H–O 0.99 Å", "log10_prefactor": 13.1}, {"step": "NH3* → NH2* + H*", "rev-vdW-DF2": [0.13, 1.37, -0.7, 1.6, 3.2], "r²SCAN+rVV10": [0.05, 1.38, -0.8, 1.5, 3.1], "optB88-vdW": [0.19, 1.42, -1.3, 1.1, 2.7], "RPBE": [0.29, 1.52, -2.3, 0.2, 2.0], "bonds_at_the_saddle": "N–H 1.43 Å", "log10_prefactor": 13.6}], "H2*": [{"step": "H2* → 2 H*", "rev-vdW-DF2": [-0.57, 0.02, 13.0, 13.1, 13.1], "r²SCAN+rVV10": [-0.62, 0.01, 13.0, 13.1, 13.1], "optB88-vdW": [-0.53, 0.04, 13.0, 13.1, 13.1], "RPBE": [-0.53, 0.03, 13.0, 13.1, 13.1], "bonds_at_the_saddle": "H–H 1.17 Å", "log10_prefactor": 13.3}, {"step": "H2* → H2(g)", "values": "as above"}], "acac*": [{"step": "acac* → CH3C(O)CHC(CH2)O* + H*", "values": "as above"}, {"step": "acac* + NH3* → Hacac* + NH2*", "values": "as above"}], "cod*": [{"step": "cod* → cyclo[CH2CH2CHCHCH2CHCHCH]* + H*", "rev-vdW-DF2": [-0.63, 0.23, 11.5, 11.7, 11.9], "r²SCAN+rVV10": [-0.7, 0.22, 11.5, 11.7, 11.9], "optB88-vdW": [-0.54, 0.31, 10.6, 11.0, 11.3], "RPBE": [-0.46, 0.35, 10.1, 10.6, 11.0], "bonds_at_the_saddle": "C–H 1.33 Å", "log10_prefactor": 13.7}, {"step": "cod* → cod(g)", "rev-vdW-DF2": [2.06, 2.06, -3.5, 0.4, 3.1], "r²SCAN+rVV10": [2.57, 2.57, -9.0, -4.1, -0.8], "optB88-vdW": [1.95, 1.95, -2.3, 1.3, 3.9], "RPBE": [-0.06, 0.0, 13.0, 13.1, 13.1], "log10_prefactor": 18.5}]}, "the_precursor_alone": {"about": "One dose and purge of the precursor on the clean face at 400 °C, in rev-vdW-DF2's simulation.", "gases_given_off_less_taken_up_per_nm2": {"H2(g)": 11, "CO(g)": 3.3, "Rh(acac)(cod)(g)": -1.7}, "left_on_each_nm2": {"CCHCHC*": 2.9, "CCHCHCHC*": 1.4}, "one_of_its_routes": "Rh(acac)(cod)(g) → Rh(s) + CCHCHCHC* + 3/2 CCHCHC* + 2 CO(g) + 13/2 H2(g)", "steps": [{"step": "Rh(acac)(cod)(g) → Rh(acac)(cod)*", "values": "as above"}, {"step": "Rh(acac)(cod)* → Rh(cod)* + acac*", "values": "as above"}, {"step": "Rh(cod)* → Rh(cyclo[CH2CH2CHCHCH2CHCHCH])* + H*", "values": "as above"}, {"step": "Rh(cyclo[CH2CH2CHCHCH2CHCHCH])* → Rh* + cyclo[CH2CH2CHCHCH2CHCHCH]*", "values": "as above"}, {"step": "cyclo[CH2CH2CHCHCH2CHCHCH]* → cyclo[CH2CHCHCHCH2CHCHCH]* + H*", "values": "as above"}, {"step": "cyclo[CH2CHCHCHCH2CHCHCH]* → cyclo[CCHCH2CHCHCHCH2CH]* + H*", "values": "as above"}, {"step": "cyclo[CCHCH2CHCHCHCH2CH]* → cyclo[CCCH2CHCHCHCH2CH]* + H*", "values": "as above"}, {"step": "cyclo[CCCH2CHCHCHCH2CH]* → cyclo[CCCH2CHCHCCH2CH]* + H*", "values": "as above"}, {"step": "cyclo[CCCH2CHCHCCH2CH]* → cyclo[CCCH2CHCHCCHCH]* + H*", "values": "as above"}, {"step": "cyclo[CCCH2CHCHCCHCH]* → cyclo[CCCHCHCCHCHCH]* + H*", "values": "as above"}, {"step": "cyclo[CCCHCHCCHCHCH]* → CCHCHCHCCHCHC*", "values": "as above"}, {"step": "acac* → CH3C(O)CHC(CH2)O* + H*", "values": "as above"}, {"step": "CH3C(O)CHC(CH2)O* → CH2C(O)CHC(CH2)O* + H*", "values": "as above"}, {"step": "CH2C(O)CHC(CH2)O* → CH2C(O)CHC(CH)O* + H*", "values": "as above"}, {"step": "CH2C(O)CHC(CH)O* → CH2C(O)CHCO* + CH*", "values": "as above"}, {"step": "CCHCHCHCCHCHC* → CCHCHCHC* + CHCHC*", "values": "as above"}, {"step": "CH2C(O)CHCO* → CH2C(CH)O* + CO*", "values": "as above"}, {"step": "CH2C(CH)O* → CH2C(C)O* + H*", "values": "as above"}, {"step": "CH2C(C)O* → CH2CO* + C*", "values": "as above"}, {"step": "CH2CO* → CHCO* + H*", "values": "as above"}, {"step": "CHCO* → CO* + CH*", "values": "as above"}, {"step": "CO* → CO(g)", "times": "2", "values": "as above"}, {"step": "2 CH* → C2H2*", "times": "1/2", "values": "as above"}, {"step": "C2H2* → CHC* + H*", "times": "1/2", "values": "as above"}, {"step": "CHC* + CH* → CHCHC*", "times": "1/2", "values": "as above"}, {"step": "CHCHC* + CH* → CHCHCHC*", "times": "1/2", "values": "as above"}, {"step": "CHCHCHC* → CCHCHC* + H*", "times": "1/2", "values": "as above"}, {"step": "CHCHC* + C* → CCHCHC*", "values": "as above"}, {"step": "2 H* → H2*, with no saddle by assumption", "times": "13/2", "values": "as above"}, {"step": "H2* → H2(g)", "times": "13/2", "values": "as above"}, {"step": "Rh* → Rh(s)", "values": "as above"}]}, "by_thermodynamics": {"about": "Each reactant's most favourable overall reaction by itself or with the film, whatever its rate, among the calculated solids and this network's gases, by rev-vdW-DF2's free energy at 300 °C.", "Rh(acac)(cod)": {"reaction": "Rh(acac)(cod)(g) → Rh(s) + 29/4 C(s) + CO2(g) + 19/4 CH4(g)", "electronic energy, and free energy at 200, 300 and 400 °C with each gas at 1 bar, in eV": {"rev-vdW-DF2": [-4.42, -7.87, -8.51, -9.13], "r²SCAN+rVV10": [-4.42, -7.87, -8.51, -9.14], "optB88-vdW": [-4.48, -7.93, -8.57, -9.19], "RPBE": [-4.36, -7.81, -8.45, -9.07]}, "agreement": "The functionals agree on the sign at 300 °C, where they differ by up to 0.12 eV, or 1% of its mean size."}, "NH3": {"reaction": "NH3(g) → 3/2 H2(g) + 1/2 N2(g)", "electronic energy, and free energy at 200, 300 and 400 °C with each gas at 1 bar, in eV": {"rev-vdW-DF2": [0.84, -0.01, -0.12, -0.24], "r²SCAN+rVV10": [0.99, 0.14, 0.03, -0.09], "optB88-vdW": [0.77, -0.08, -0.19, -0.31], "RPBE": [0.8, -0.05, -0.16, -0.28]}, "agreement": "The functionals disagree on the sign at 300 °C, where they differ by up to 0.22 eV, or 176% of its mean size."}, "H2": "none"}, "decomposition_in_the_gas": {"method": "Single points in Gaussian bases in our DFT code, on PBE0-D3(BJ) structures, for the single steps that a search with the learned potential OrbMol-v2 found likeliest. Saddles have transition-state theory's rates, and bonds that break without one a ceiling, from rejoining at every collision. The rates are for 10 Pa of the vapour in 100 Pa of N2, and are forward ones alone, so less is lost where the products rejoin. Surfaces, chains and routes of several steps aren't counted, and can be far faster. Against 5 measured rates of silanes' and aluminium alkyls' eliminations at high pressure, the rates were off by a mean factor of 18.1 in ωB97M-V, 19.8 in PBE0-D3(BJ) and 86.0 in r²SCAN-D4. As free-energy barriers, in ωB97M-V, 8 differences between them of over 0.2 eV (0.68 on average) were 29% off, and 100% had the right sign. So ωB97M-V missed our pass mark (tenfold, with differences under 50% off and 85% right in sign). No transition metal's rate was checked, nor the slowing at low pressure. These rates aren't in the simulation.", "Rh(acac)(cod)": {"fastest_at_400_°C": "Rh(acac)(cod) → Rh(CH3)(cod) + CH3C(O)CHCO", "doubts": ["A cyclic diene can pass its hydrogens to the metal and on to another ligand, or lose them as H2, in several steps, which the total lacks."], "log10 of a ceiling on the calculated channels' forward rate per second at 200, 300 and 400 °C": {"ωB97M-V": [-12.1, -6.2, -2.0], "PBE0-D3(BJ)": [-12.2, -6.2, -2.1], "r²SCAN-D4": [-12.0, -6.1, -1.9], "ωB97M(2)": [-13.1, -7.0, -2.7], "CCSD(T)": [-12.6, -6.6, -2.4]}}, "NH3": {"fastest_at_400_°C": "NH3 → NH2 + H", "log10 of a ceiling on the calculated channels' forward rate per second at 200, 300 and 400 °C": {"ωB97M-V": [-38.2, -29.6, -23.6], "PBE0-D3(BJ)": [-36.8, -28.6, -22.7], "r²SCAN-D4": [-36.3, -28.1, -22.3], "ωB97M(2)": [-38.4, -29.8, -23.8], "CCSD(T)": [-37.9, -29.4, -23.5]}}, "H2": {"fastest_at_400_°C": "H2 → 2 H", "log10 of a ceiling on the calculated channels' forward rate per second at 200, 300 and 400 °C": {"ωB97M-V": [-39.8, -31.6, -25.8], "PBE0-D3(BJ)": [-38.0, -30.1, -24.5], "r²SCAN-D4": [-39.4, -31.3, -25.6], "ωB97M(2)": [-39.8, -31.6, -25.8], "CCSD(T)": [-40.2, -31.9, -26.1]}}}}, "simulated_growth": {"about": "Simulated every 25 °C. Growth is the metal's atoms a nm² in the last cycle, and counts from 0.15. It's unlimited, as in chemical vapour deposition, if it's over 30 or if a dose of the precursor by itself still deposits over a quarter as much after 200 to 1,900 s of it, on the shared steps, which lack any traps or routes that this cycle's add. That deposit may then still be changing, by tenfold or more. What one reactant deposits otherwise is named at about that share, and etching is a net loss of the metal. Such rates assume an endless supply of gas. Self-limited growth needn't be saturated, since the cycle may clear the residues that stop a reactant by itself. A window is where growth is self-limited, the metal's share of the deposit is within 9 at.% of the film's, the precursor doesn't go on depositing with its residues, and no foreign solid is named. One is named only if it's favoured at the end of every dose (in unlimited growth, of the precursor's), among the elements and the incomplete set of compounds, nearly all binary, that were calculated. The face also has to hold over one atom a nm² of each of its foreign elements, even if only in whole ligands, so a solid may be favoured within a window too. Of several, the one that gains most for each of its atoms is named, though another may be more stable. Where the cycles swing, and no solid passes that test in all of them, one that passes it in over half of them is named. Wherever growth passed those tests as self-limited, up to five cycles were also run with the precursor's dose 100 times as long, and likewise with that of any co-reactant with Al or Zn. The precursor's part of a deposit is its metal, and that co-reactant's is all the rest. Unless that part was then under 4.5 atoms a nm², or under 7.5 times the usual growth, whole runs followed with the dose 10 and 100 times as long, and one that swings gives its mean. A rise from one length to the next is steep if each usual dose's length adds over 0.15 atoms a nm², and over a quarter of the usual growth. Growth doesn't count as self-limited where that part passes 45 atoms a nm² (80 for the precursor on a metal, with a co-reactant of Si or B, or with one of Al or Zn where the precursor alone deposits under 0.15) with or after a steep rise, even if it then levels off. Where the hundredfold dose gave under 45, but over 13.5 and over 22.5 times the usual growth, a dose 1,000 times as long was run too, which counts only if its own rise is steep. All those runs start from the clean face, which a longer dose can poison sooner, so a rise can be missed. The amounts are given up to 400 °C, and not for the further runs. All four functionals put every checked deposition from a halide, a carbonyl or RuO4 too far uphill, by about half of its enthalpy's mean size, so a lack of growth, or etching, may be false even where they agree.", "doubt": "The precursor's carbon has no sink in the model's main runs, so any that stays shuts the face, and limits the growth by assumption. A lack of deposition by the precursor alone, or a window's upper end, is therefore no sign that it's stable. In the other limit, if its carbon can also become graphite with no barrier, which may be too easy, the precursor alone first goes on depositing at 375 °C in rev-vdW-DF2. Only bare C atoms and chains become graphite, so any other fragments can jam the face, and delay that by over 100 K. At 225 to 250 °C in optB88-vdW the cycles don't settle, but swing, and their mean is given. Such swings need the model's uniform layer, and may not be real.", "rev-vdW-DF2": {"outcomes": {"50 to 75 °C": "no growth of Rh", "100 to 250 °C": "no growth of Rh, with solid C favoured", "275 °C": "no growth of Rh", "300 to 325 °C": "self-limited growth, with solid C favoured", "350 to 650 °C": "self-limited growth"}, "°C": [100, 150, 200, 250, 300, 350, 400], "Rh in a cycle": [0, 0, 0.0078, 0.097, 0.34, 1.6, 1.7], "Rh from the precursor alone, with no sink for its carbon": [0, 0, 0, 0, 0, 0, 0], "Rh from the precursor alone, if its residues can form solids, and its carbon graphite, with no barrier": [0, 0, 0, 0, 0, 0, 2.6], "earlier_cycles_that_did_grow_where_the_last_doesn't,_if_ten_or_more": {"250 °C": 12, "275 °C": 11}, "C left in broken ligands by its first dose": [12, 18, 19, 18, 18, 18, 18], "at_275_°C_where_the_cycles_give_no_growth": {"left_on_each_nm2": {"CCHCHCHC*": 3.5, "N*": 1.3, "C*": 0.063}, "most_limiting_step": "CCHCHCHCCHCHC* → CHCHCHC* + CCHCHC*, in the dose and purge of H2. Its barrier on the bare face is 1.37 eV. Made ten times faster both ways, it raises the growth a few cycles later from 0.13 to 0.6, the most of 39 tried that pile up no residue. Over the last 20 of 200 more cycles the mean growth is 0.61 with that haste, and 0.13 without."}}, "r²SCAN+rVV10": {"outcomes": {"50 to 150 °C": "no growth of Rh", "175 °C": "no growth of Rh, with solid C favoured", "200 °C": "no growth of Rh", "225 °C": "no growth of Rh, with solid C favoured", "250 to 275 °C": "no growth of Rh", "300 to 650 °C": "self-limited growth"}, "°C": [100, 150, 200, 250, 300, 350, 400], "Rh in a cycle": [0, 0, 0, 0.0059, 0.19, 1.6, 1.7], "Rh from the precursor alone, with no sink for its carbon": [0, 0, 0, 0, 0, 0, 0], "Rh from the precursor alone, if its residues can form solids, and its carbon graphite, with no barrier": [0.0059, 0, 0, 0, 0, 0, 2.4], "C left in broken ligands by its first dose": [17, 18, 18, 18, 18, 18, 18], "at_275_°C_where_the_cycles_give_no_growth": {"left_on_each_nm2": {"CCHCHCHC*": 3.7, "N*": 0.62}, "most_limiting_step": "CCHCHCHC* → CHCHCHC* + C*, in the dose and purge of H2. Its barrier on the bare face is 1.68 eV. Made ten times faster both ways, it raises the growth a few cycles later from 0.037 to 0.38, the most of 34 tried that pile up no residue. Over the last 20 of 200 more cycles the mean growth is 0.41 with that haste, and 0.037 without."}}, "optB88-vdW": {"outcomes": {"50 °C": "no growth of Rh, with solid C favoured", "75 to 100 °C": "no growth of Rh", "125 to 225 °C": "no growth of Rh, with solid C favoured", "250 to 375 °C": "self-limited growth, with solid C favoured", "400 to 650 °C": "self-limited growth"}, "°C": [100, 150, 200, 250, 300, 350, 400], "Rh in a cycle": [0.0062, 0, 0, 0.17, 0.34, 0.88, 1.7], "Rh from the precursor alone, with no sink for its carbon": [0.018, 0, 0, 0, 0, 0, 0], "Rh from the precursor alone, if its residues can form solids, and its carbon graphite, with no barrier": [0.021, 0, 0, 0, 0, 0, 0], "where_the_layer_swings_from_cycle_to_cycle_so_that_the_last_ones'_mean_is_given": "225 to 250 °C", "C left in broken ligands by its first dose": [14, 17, 22, 21, 20, 20, 19], "at_225_°C_where_the_cycles_give_no_growth": {"left_on_each_nm2": {"CCHCHCHC*": 3.0, "N*": 1.3, "CCHCHC*": 0.64, "CCHCHCHCCHCHC*": 0.1}}}, "RPBE": {"outcomes": {"50 to 650 °C": "no growth of Rh"}, "°C": [100, 150, 200, 250, 300, 350, 400], "Rh in a cycle": [0, 0, 0, 0, 0, 0, 0], "Rh from the precursor alone, with no sink for its carbon": [0, 0, 0, 0, 0, 0, 0], "Rh from the precursor alone, if its residues can form solids, and its carbon graphite, with no barrier": [0, 0, 0, 0, 0, 0, 0], "C left in broken ligands by its first dose": [0, 0, 0, 0, 0, 0, 0], "at_400_°C_where_the_cycles_give_no_growth": {"left_on_each_nm2": {"N*": 1.5}, "most_limiting_step": "Rh(acac)(cod)* → Rh(cod)* + acac*, in the dose and purge of Rh(acac)(cod). Its barrier on the bare face is 0.08 eV. Made ten times faster both ways, it raises the growth a few cycles later from 1.2e-06 to 2.3e-06, the most of 50 tried that pile up no residue. Over the last 20 of 200 more cycles the mean growth is 2.3e-06 with that haste, and 1.2e-06 without."}}, "rev-vdW-DF2, if every adsorbate crowds every other": {"50 to 300 °C": "no growth of Rh, with solid C favoured", "325 to 375 °C": "self-limited growth, with solid C favoured", "400 to 650 °C": "self-limited growth"}}, "one_simulated_cycle": {"about": "Cycle 3 of rev-vdW-DF2's simulation at 375 °C, on each nm². Only the largest amounts are given.", "doses": [{"dose": "Rh(acac)(cod)", "gases_given_off_less_taken_up": {"H2(g)": 11, "CO(g)": 3.3, "Rh(acac)(cod)(g)": -1.7}, "left_after_its_purge": {"CCHCHC*": 2.8, "CCHCHCHC*": 1.4, "N*": 1.3}}, {"dose": "NH3", "gases_given_off_less_taken_up": {"H2(g)": 31, "NH3(g)": -23, "HCN(g)": 18, "N2(g)": 0.42}, "left_after_its_purge": {"N*": 5.2, "CN*": 0.74}}, {"dose": "H2", "gases_given_off_less_taken_up": {"H2(g)": -6.2, "NH3(g)": 3.9, "HCN(g)": 0.74, "CH4(g)": 0.019}, "left_after_its_purge": {"N*": 1.3}}]}, "simulated_window_up_to_400_°C": {"rev-vdW-DF2": "350 to 400 °C", "r²SCAN+rVV10": "300 to 400 °C", "optB88-vdW": "400 °C", "RPBE": "none", "agreement": "The functionals disagree on whether there is one.", "rev-vdW-DF2, if every adsorbate crowds every other": "400 °C", "what the precursor's own deposition leaves of each window if its carbon can also become graphite with no barrier": {"rev-vdW-DF2": "350 °C", "r²SCAN+rVV10": "300 to 375 °C", "optB88-vdW": "400 °C"}, "caveat": "Within rev-vdW-DF2's window, a long dose of the precursor by itself favours solid C. It might go on decomposing on that solid, which the model can't show, so a real window may end far lower.", "solids_within_a_cycle": "At 375 °C rev-vdW-DF2 favours solid C after Rh(acac)(cod), by 0.91 eV an atom. The model keeps such atoms on top, for another dose to remove, so a real film may be less pure, or that solid.", "self-limited growth, without the window's other conditions": {"rev-vdW-DF2": "300 to 400 °C", "r²SCAN+rVV10": "300 to 400 °C", "optB88-vdW": "250 to 400 °C", "RPBE": "none"}}}